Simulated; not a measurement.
{"material": "BaTiO₃/BaSn₀.₂₅Ti₀.₇₅O₃ on BaTiO₃(001)", "family": "junctions of perovskite oxides", "design": {"substrate": "BaTiO3", "face": "001", "first": "BaTiO3", "second": "BaSn0.25Ti0.75O3"}, "junction": "BaTiO₃/BaSn₀.₂₅Ti₀.₇₅O₃ on BaTiO₃(001)", "structure": "perovskite", "substrate": "BaTiO₃", "face": "(001)", "method": {"program": "dft", "version": "0.2.0 for most permittivities and relaxations of superlattices", "settings": "PAW at 520 eV. Each layer is relaxed in r²SCAN as a strained bulk crystal. Its band edges are those of a dielectric-dependent hybrid, which is PBE0 with its share of exact exchange set once to the inverse of the layer's electronic permittivity in r²SCAN. r²SCAN adds the shifts from a finer k-mesh and from spin–orbit coupling. The potentials at the atoms of an r²SCAN superlattice line up the two layers, whose middles are held while the interfaces relax, and the barriers are the mean of its two interfaces'."}, "check_against_measurements": {"summary": "The barrier for holes was compared with five measured junctions (Schafranek et al., 2011; Treske et al., 2015; Baniecki et al., 2017; Kim et al., 2019; Hoffmann et al., 2026), which are too few for a verdict. Two of the five are photoemission values that their authors think 0.3 and 0.4 eV too small, and two more junctions were left out since laboratories disagree. Its mean error was 0.58 eV in a value, more than the measured values' mean size of 0.34 eV, and 0.43 eV in a change between two junctions, which beats predicting no change (0.73 eV) only through one of the five. Two barriers calculated as 1.1 eV were measured as 0.16 and 0.30 eV, and one calculated as −0.54 eV as 0.15 eV. HSE06, which hadn't been chosen beforehand, did better on the same five, with 0.37 eV in a value and 0.16 eV in a change. The barrier for electrons did worse than predicting no change, with a mean error of 1.2 eV on six junctions, whose values were derived from valence offsets and gaps, or from tunnelling fits that their authors call underestimates (Kim et al., 2017 and 2019; Cho et al., 2021). Alloys and the gaps are unchecked.", "properties": {"barrier for holes": {"bar": "missed, with too few cases, an error in a change of 0.43 eV, against a bar of 0.35 and 0.73 for predicting no change, and an error in a value of 0.58 eV, against a bar of 0.17", "least_change_taken_as_resolved": "0.75 eV"}}, "failed": {"barrier for electrons": "an error in a change of 0.83 eV, against a bar of 0.13 and 0.27 for predicting no change"}}, "warnings": "An alloy is one small ordered cell, the interfaces are undoped, and the atoms don't vibrate. Whether a layer could be grown, or would relax its strain, separate or take another structure, is untested. Each bulk layer keeps a centre of inversion, so a ferroelectric is calculated unpolarised. The superlattice's free planes can polarise. In five junctions with a titanate, barring their moves in the plane changed the r²SCAN line-up by up to 0.05 eV. Relaxed in the DFT code's r²SCAN, eleven alloys' lattice constants lay from 0.1% below to 0.8% above the interpolated ones, so an alloy's strains can be out by that much. Two B cations in equal amounts are in rock-salt order, whose gap may be far from a random alloy's. The layers share an AO plane at one interface and a BO₂ plane at the other, and the barriers are the mean of the two. Those planes leave no charge even where the cations' valences differ, so any electron gas is left out.", "definitions": "The barrier for electrons is the second layer's conduction edge less the first's, and that for holes is the first's valence edge less the second's. Of the four methods, the last is the result, and the only one that the check against measurements speaks of. The substrate only sets the lattice in the plane. Strain is positive under tension, against a lattice that in an alloy is interpolated linearly between calculated ones.", "barriers_from_the_first_layer_into_the_second_eV": {"r²SCAN": {"electrons": -0.191, "holes": 0.29}, "HSE06": {"electrons": -0.19, "holes": 0.309}, "dielectric-dependent hybrid": {"electrons": -0.123, "holes": 0.424}, "that hybrid with spin–orbit coupling": {"electrons": -0.114, "holes": 0.429}}, "calculated_alignment": "staggered (type II)", "layers": [{"material": "BaTiO₃", "is_an_ordered_model_of_an_alloy": false, "strains_along_the_cell_vectors_in_the_plane_percent": [0.0, 0.0], "principal_strains_in_the_plane_percent": [0.0, 0.0], "strain_along_the_growth_percent": -0.01, "mean_bonds_A": {"Ti–O": 1.997}, "mean_B_O_B_angles_degrees": {"in the plane": 180.0, "across the plane": 180.0}, "electronic_permittivity_r2scan": 6.04, "share_of_exact_exchange": 0.165, "orbitals_of_the_edges_r2scan": {"valence": {"O 2p": 1.0}, "conduction": {"Ti 3d": 1.0}}, "gap_eV": {"r²SCAN": 2.173, "HSE06": 3.222, "dielectric-dependent hybrid": 3.203, "that hybrid with spin–orbit coupling": 3.187}, "structure_before_relaxing_A": {"symbols": ["O", "O", "O", "O", "O", "O", "O", "O", "O", "O", "O", "O", "Ti", "Ti", "Ti", "Ti", "Ba", "Ba", "Ba", "Ba"], "cell": [[5.649, 0.0, 0.0], [0.0, 5.649, 0.0], [0.0, 0.0, 7.988]], "positions": [[1.271025, 1.553475, -0.199722], [4.095525, 1.271025, 0.199722], [1.553475, 4.377975, -0.199722], [4.377975, 4.095525, 0.199722], [0.282418, 0.0, 1.997], [2.542082, 2.8245, 1.997], [1.271025, 1.553475, 4.193722], [4.095525, 1.271025, 3.794278], [1.553475, 4.377975, 4.193722], [4.377975, 4.095525, 3.794278], [-0.282418, 0.0, 5.991], [3.106918, 2.8245, 5.991], [0.0, 0.0, 0.0], [2.8245, 2.8245, 0.0], [0.0, 0.0, 3.994], [2.8245, 2.8245, 3.994], [2.8245, 0.0, 1.997], [0.0, 2.8245, 1.997], [2.8245, 0.0, 5.991], [0.0, 2.8245, 5.991]]}, "structure_after_relaxing_A": {"symbols": ["O", "O", "O", "O", "O", "O", "O", "O", "O", "O", "O", "O", "Ti", "Ti", "Ti", "Ti", "Ba", "Ba", "Ba", "Ba"], "cell": [[5.649, 0.0, 0.0], [0.0, 5.649, 0.0], [0.0, 0.0, 7.987592]], "positions": [[1.412402, 1.412211, 7.987475], [4.236902, 1.412289, 0.000116], [1.412098, 4.236711, 7.987475], [4.236598, 4.236789, 0.000116], [0.000198, -4.3e-05, 1.996898], [2.824302, 2.824457, 1.996898], [1.412402, 1.412211, 3.993912], [4.236902, 1.412289, 3.99368], [1.412098, 4.236711, 3.993912], [4.236598, 4.236789, 3.99368], [5.648802, 4.3e-05, 5.990694], [2.824698, 2.824543, 5.990694], [0.0, 0.0, -0.0], [2.8245, 2.8245, -0.0], [-0.0, 0.0, 3.993796], [2.8245, 2.8245, 3.993796], [2.824537, -9e-06, 1.996898], [-3.7e-05, 2.824491, 1.996898], [2.824463, 9e-06, 5.990694], [3.7e-05, 2.824509, 5.990694]]}}, {"material": "BaSn₀.₂₅Ti₀.₇₅O₃", "is_an_ordered_model_of_an_alloy": true, "strains_along_the_cell_vectors_in_the_plane_percent": [-0.84, -0.84], "principal_strains_in_the_plane_percent": [-0.84, -0.84], "strain_along_the_growth_percent": 0.63, "mean_bonds_A": {"Sn–O": 2.061, "Ti–O": 1.989}, "mean_B_O_B_angles_degrees": {"in the plane": 180.0, "across the plane": 180.0}, "electronic_permittivity_r2scan": 5.38, "share_of_exact_exchange": 0.186, "orbitals_of_the_edges_r2scan": {"valence": {"O 2p": 1.0}, "conduction": {"Ti 3d": 1.0}}, "gap_eV": {"r²SCAN": 2.272, "HSE06": 3.341, "dielectric-dependent hybrid": 3.504, "that hybrid with spin–orbit coupling": 3.503}, "structure_before_relaxing_A": {"symbols": ["O", "O", "O", "O", "O", "O", "O", "O", "O", "O", "O", "O", "Sn", "Ti", "Ti", "Ti", "Ba", "Ba", "Ba", "Ba"], "cell": [[5.649, 0.0, 0.0], [0.0, 5.649, 0.0], [0.0, 0.0, 8.098007]], "positions": [[1.271025, 1.553475, -0.202445], [4.095525, 1.271025, 0.202445], [1.553475, 4.377975, -0.202445], [4.377975, 4.095525, 0.202445], [0.282458, 0.0, 2.024502], [2.542042, 2.8245, 2.024502], [1.271025, 1.553475, 4.251448], [4.095525, 1.271025, 3.846559], [1.553475, 4.377975, 4.251448], [4.377975, 4.095525, 3.846559], [-0.282458, 0.0, 6.073505], [3.106958, 2.8245, 6.073505], [0.0, 0.0, 0.0], [2.8245, 2.8245, 0.0], [0.0, 0.0, 4.049004], [2.8245, 2.8245, 4.049004], [2.8245, 0.0, 2.024502], [0.0, 2.8245, 2.024502], [2.8245, 0.0, 6.073505], [0.0, 2.8245, 6.073505]]}, "structure_after_relaxing_A": {"symbols": ["O", "O", "O", "O", "O", "O", "O", "O", "O", "O", "O", "O", "Sn", "Ti", "Ti", "Ti", "Ba", "Ba", "Ba", "Ba"], "cell": [[5.649, 0.0, 0.0], [0.0, 5.649, 0.0], [0.000134, -0.000163, 8.108146]], "positions": [[1.448516, 1.448297, 8.108147], [4.200539, 1.448376, -1.9e-05], [1.448595, 4.200461, 8.108165], [4.200617, 4.20054, -2e-06], [6.7e-05, -4.1e-05, 2.086865], [2.824519, 2.824467, 2.050391], [1.412689, 1.412515, 4.054089], [4.236476, 1.412529, 4.054057], [1.412658, 4.236308, 4.054088], [4.236444, 4.236322, 4.054056], [5.649066, -0.000122, 6.021281], [2.824615, 2.824369, 6.057754], [0.0, -0.0, -0.0], [2.8245, 2.8245, -0.0], [6.7e-05, -8.2e-05, 4.054073], [2.824567, 2.824418, 4.054073], [2.824535, -4.4e-05, 2.059718], [3.7e-05, 2.824456, 2.059728], [2.824599, -0.000119, 6.048428], [9.7e-05, 2.824381, 6.048418]]}}], "superlattice": {"thicknesses_A": {"BaSn₀.₂₅Ti₀.₇₅O₃": 22.3, "BaTiO₃": 26.0}, "atoms_held": [1, 3, 6, 8, 11, 14, 17, 20, 23, 26, 29, 31, 34, 36, 39, 42, 45, 48, 51, 53, 56, 59, 63, 66, 70, 73, 76, 79, 82, 85, 89, 92, 95, 98, 102, 105, 108, 111, 115, 118], "structure_before_relaxing_A": {"symbols": ["O", "O", "O", "O", "O", "O", "O", "O", "O", "O", "O", "O", "O", "O", "O", "O", "O", "O", "O", "O", "O", "O", "O", "O", "O", "O", "O", "O", "O", "O", "O", "O", "O", "Sn", "Sn", "Sn", "Ti", "Ti", "Ti", "Ti", "Ti", "Ti", "Ti", "Ti", "Ba", "Ba", "Ba", "Ba", "Ba", "Ba", "Ba", "Ba", "Ba", "Ba", "Ba", "O", "O", "O", "O", "O", "O", "O", "O", "O", "O", "O", "O", "O", "O", "O", "O", "O", "O", "O", "O", "O", "O", "O", "O", "O", "O", "O", "O", "O", "O", "O", "O", "O", "O", "O", "O", "O", "O", "O", "Ti", "Ti", "Ti", "Ti", "Ti", "Ti", "Ti", "Ti", "Ti", "Ti", "Ti", "Ti", "Ti", "Ba", "Ba", "Ba", "Ba", "Ba", "Ba", "Ba", "Ba", "Ba", "Ba", "Ba", "Ba", "Ba"], "cell": [[5.649, 0.0, 0.0], [0.0, 5.649, 0.0], [0.000368, -0.000448, 48.257076]], "positions": [[1.448382, 1.44846, 1e-06], [1.448516, 1.448297, 8.108147], [1.44865, 1.448134, 16.216293], [4.200673, 1.448213, 8.108127], [4.200807, 1.44805, 16.216273], [1.448461, 4.200624, 1.9e-05], [1.448595, 4.200461, 8.108165], [1.448729, 4.200298, 16.216311], [4.200751, 4.200377, 8.108144], [4.200885, 4.200214, 16.21629], [6.7e-05, 5.648959, 2.086865], [0.000201, 5.648796, 10.195011], [0.000335, 5.648633, 18.303157], [2.824519, 2.824467, 2.050391], [2.824653, 2.824304, 10.158537], [2.824787, 2.824141, 18.266683], [1.412689, 1.412515, 4.054089], [1.412823, 1.412352, 12.162235], [1.412957, 1.412189, 20.270381], [4.236476, 1.412529, 4.054057], [4.23661, 1.412366, 12.162203], [4.236744, 1.412203, 20.270349], [1.412658, 4.236308, 4.054088], [1.412792, 4.236145, 12.162234], [1.412926, 4.235982, 20.27038], [4.236444, 4.236322, 4.054056], [4.236578, 4.236159, 12.162202], [4.236712, 4.235996, 20.270348], [6.6e-05, 5.648878, 6.021281], [0.0002, 5.648715, 14.129427], [2.824615, 2.824369, 6.057754], [2.824749, 2.824206, 14.1659], [2.824883, 2.824043, 22.274046], [0.0, 0.0, 0.0], [0.000134, 5.648837, 8.108146], [0.000268, 5.648674, 16.216292], [2.824634, 2.824337, 8.108146], [2.824768, 2.824174, 16.216292], [6.7e-05, 5.648918, 4.054073], [0.000201, 5.648755, 12.162219], [0.000335, 5.648592, 20.270365], [2.824567, 2.824418, 4.054073], [2.824701, 2.824255, 12.162219], [2.824835, 2.824092, 20.270365], [2.824535, 5.648956, 2.059718], [2.824669, 5.648793, 10.167864], [2.824803, 5.64863, 18.27601], [3.7e-05, 2.824456, 2.059728], [0.000171, 2.824293, 10.167874], [0.000305, 2.82413, 18.27602], [2.824599, 5.648881, 6.048428], [2.824733, 5.648718, 14.156574], [9.7e-05, 2.824381, 6.048418], [0.000231, 2.824218, 14.156564], [0.000365, 2.824055, 22.26471], [1.41277, 1.411763, 24.294183], [1.412771, 1.411763, 32.281775], [1.412771, 1.411763, 40.269367], [4.23727, 1.411841, 24.294416], [4.23727, 1.411841, 32.282008], [4.23727, 1.411841, 40.2696], [4.236902, 1.412289, 0.000116], [1.412467, 4.236263, 24.294183], [1.412467, 4.236263, 32.281775], [1.412467, 4.236263, 40.269367], [4.236966, 4.236341, 24.294416], [4.236967, 4.236341, 32.282008], [4.236966, 4.236341, 40.2696], [4.236598, 4.236789, 0.000116], [0.000566, 5.648509, 26.291198], [0.000566, 5.648509, 34.27879], [0.000566, 5.648509, 42.266382], [2.824671, 2.824009, 26.291198], [2.82467, 2.824009, 34.27879], [2.82467, 2.824009, 42.266382], [1.41277, 1.411763, 28.288212], [1.41277, 1.411763, 36.275804], [1.412771, 1.411763, 44.263396], [4.23727, 1.411841, 28.28798], [4.23727, 1.411841, 36.275572], [4.23727, 1.411841, 44.263164], [1.412467, 4.236263, 28.288212], [1.412467, 4.236263, 36.275804], [1.412467, 4.236263, 44.263396], [4.236966, 4.236341, 28.28798], [4.236966, 4.236341, 36.275572], [4.236966, 4.236341, 44.263164], [0.000171, 5.648595, 22.297402], [5.64917, 5.648595, 30.284994], [5.649171, 5.648595, 38.272586], [5.64917, -0.000405, 46.260178], [2.825066, 2.824095, 30.284994], [2.825067, 2.824095, 38.272586], [2.825066, 2.824095, 46.260178], [0.000368, 5.648552, 24.2943], [0.000368, 5.648552, 32.281892], [0.000368, 5.648552, 40.269484], [2.824868, 2.824052, 24.2943], [2.824868, 2.824052, 32.281892], [2.824869, 2.824052, 40.269484], [2.8245, 2.8245, 0.0], [0.000368, 5.648552, 28.288096], [0.000368, 5.648552, 36.275688], [0.000368, 5.648552, 44.26328], [2.824869, 2.824052, 28.288096], [2.824868, 2.824052, 36.275688], [2.824869, 2.824052, 44.26328], [2.824906, 5.648543, 26.291198], [2.824906, 5.648543, 34.27879], [2.824906, 5.648543, 42.266382], [0.000331, 2.824043, 26.291198], [0.000331, 2.824043, 34.27879], [0.000331, 2.824043, 42.266382], [2.824832, 5.648561, 22.297402], [2.824832, 5.648561, 30.284994], [2.824832, 5.648561, 38.272586], [2.824832, 5.648561, 46.260178], [0.000405, 2.824061, 30.284994], [0.000405, 2.824061, 38.272586], [0.000405, 2.824061, 46.260178]]}, "structure_after_relaxing_A": {"symbols": ["O", "O", "O", "O", "O", "O", "O", "O", "O", "O", "O", "O", "O", "O", "O", "O", "O", "O", "O", "O", "O", "O", "O", "O", "O", "O", "O", "O", "O", "O", "O", "O", "O", "Sn", "Sn", "Sn", "Ti", "Ti", "Ti", "Ti", "Ti", "Ti", "Ti", "Ti", "Ba", "Ba", "Ba", "Ba", "Ba", "Ba", "Ba", "Ba", "Ba", "Ba", "Ba", "O", "O", "O", "O", "O", "O", "O", "O", "O", "O", "O", "O", "O", "O", "O", "O", "O", "O", "O", "O", "O", "O", "O", "O", "O", "O", "O", "O", "O", "O", "O", "O", "O", "O", "O", "O", "O", "O", "O", "Ti", "Ti", "Ti", "Ti", "Ti", "Ti", "Ti", "Ti", "Ti", "Ti", "Ti", "Ti", "Ti", "Ba", "Ba", "Ba", "Ba", "Ba", "Ba", "Ba", "Ba", "Ba", "Ba", "Ba", "Ba", "Ba"], "cell": [[5.649, 0.0, 0.0], [0.0, 5.649, 0.0], [0.000368, -0.000448, 48.257076]], "positions": [[1.449562, 1.450106, 0.037548], [1.448516, 1.448297, 8.108147], [1.452858, 1.452382, 16.201949], [4.200673, 1.448213, 8.108127], [4.196442, 1.452347, 16.20193], [1.449641, 4.198978, 0.037566], [1.448595, 4.200461, 8.108165], [1.452937, 4.19605, 16.201967], [4.200751, 4.200377, 8.108144], [4.19652, 4.195917, 16.201947], [-0.000284, 5.648959, 2.111317], [0.000201, 5.648796, 10.195011], [-5.3e-05, 5.648633, 18.286786], [2.82483, 2.824467, 2.069036], [2.824653, 2.824304, 10.158537], [2.824707, 2.824141, 18.279234], [1.4145, 1.41432, 4.070511], [1.412823, 1.412352, 12.162235], [1.41976, 1.419285, 20.268799], [4.235547, 1.413484, 4.070949], [4.23661, 1.412366, 12.162203], [4.229595, 1.419127, 20.268967], [1.414469, 4.234503, 4.07051], [1.412792, 4.236145, 12.162234], [1.419729, 4.228886, 20.268798], [4.235515, 4.235366, 4.070948], [4.236578, 4.236159, 12.162202], [4.229563, 4.229072, 20.268966], [0.000476, 5.648878, 6.029994], [0.0002, 5.648715, 14.129427], [2.824514, 2.824369, 6.068793], [2.824749, 2.824206, 14.1659], [2.824612, 2.824043, 22.327078], [-0.000175, -0.0, 0.018914], [0.000134, 5.648837, 8.108146], [0.000188, 5.648674, 16.228256], [2.824634, 2.824337, 8.108146], [2.824698, 2.824174, 16.165474], [-0.001642, 5.648918, 4.064125], [0.000201, 5.648755, 12.162219], [-6.3e-05, 5.648592, 20.326675], [2.822953, 2.824418, 4.077725], [2.824701, 2.824255, 12.162219], [2.824476, 2.824092, 20.190134], [2.824334, 5.648956, 2.07868], [2.824669, 5.648793, 10.167864], [2.824556, 5.64863, 18.280205], [-0.000266, 2.824456, 2.078774], [0.000171, 2.824293, 10.167874], [0.000127, 2.82413, 18.280093], [2.824386, 5.648881, 6.056809], [2.824733, 5.648718, 14.156574], [-3.1e-05, 2.824381, 6.056897], [0.000231, 2.824218, 14.156564], [0.000167, 2.824055, 22.278579], [1.410489, 1.409647, 24.282016], [1.412771, 1.411763, 32.281775], [1.407655, 1.40663, 40.263149], [4.239288, 1.409601, 24.281893], [4.23727, 1.411841, 32.282008], [4.241786, 1.407355, 40.263275], [4.198686, 1.450017, 0.036922], [1.410186, 4.238379, 24.282016], [1.412467, 4.236263, 32.281775], [1.407351, 4.241396, 40.263149], [4.238984, 4.238581, 24.281893], [4.236967, 4.236341, 32.282008], [4.241482, 4.240827, 40.263275], [4.198382, 4.199061, 0.036922], [0.000209, 5.648509, 26.248701], [0.000566, 5.648509, 34.27879], [1.9e-05, 5.648509, 42.274752], [2.824916, 2.824009, 26.33726], [2.82467, 2.824009, 34.27879], [2.825011, 2.824009, 42.232632], [1.4051, 1.40412, 28.288389], [1.41277, 1.411763, 36.275804], [1.416361, 1.415725, 44.247536], [4.244861, 1.404231, 28.288374], [4.23727, 1.411841, 36.275572], [4.235605, 1.413114, 44.24785], [1.404797, 4.243906, 28.288389], [1.412467, 4.236263, 36.275804], [1.416057, 4.232301, 44.247536], [4.244557, 4.243951, 28.288374], [4.236966, 4.236341, 36.275572], [4.235301, 4.235069, 44.24785], [0.000262, 5.648595, 22.223849], [5.649275, 5.648595, 30.2758], [5.649171, 5.648595, 38.272586], [5.649314, -0.000405, 46.212396], [2.824876, 2.824095, 30.306146], [2.825067, 2.824095, 38.272586], [2.823958, 2.824095, 46.236391], [-8.7e-05, 5.648552, 24.352307], [0.000368, 5.648552, 32.281892], [0.00099, 5.648552, 40.239868], [2.824444, 2.824052, 24.21127], [2.824868, 2.824052, 32.281892], [2.825631, 2.824052, 40.283396], [2.824269, 2.8245, 0.057294], [0.000323, 5.648552, 28.334721], [0.000368, 5.648552, 36.275688], [-0.004987, 5.648552, 44.214514], [2.824862, 2.824052, 28.248138], [2.824868, 2.824052, 36.275688], [2.819618, 2.824052, 44.287138], [2.824646, 5.648543, 26.287537], [2.824906, 5.648543, 34.27879], [2.823939, 5.648543, 42.251455], [0.00015, 2.824043, 26.287376], [0.000331, 2.824043, 34.27879], [-0.000398, 2.824043, 42.251475], [2.824673, 5.648561, 22.27874], [2.824858, 5.648561, 30.286991], [2.824832, 5.648561, 38.272586], [2.824458, 5.648561, 46.229278], [0.000375, 2.824061, 30.286898], [0.000405, 2.824061, 38.272586], [-0.000118, 2.824061, 46.22933]]}}, "run_times": ["r²SCAN relaxation of a strained layer in the DFT code, 4 runs (20 atoms): 22 to 93 s each on 16 vCPUs (AMD EPYC, Intel Xeon).", "r²SCAN bands and permittivity of a strained layer in the DFT code (20 atoms): 106 s on 16 vCPUs (Intel Xeon).", "r²SCAN, HSE06, dielectric-dependent hybrid and spin–orbit levels of a strained layer in the DFT code, 2 runs (20 atoms): 122 to 269 s each on 16 vCPUs (AMD EPYC).", "r²SCAN bands and permittivity of a strained layer in the DFT code (20 atoms): 653 s on 16 vCPUs (Intel Xeon).", "r²SCAN relaxation of the superlattice (120 atoms): 392 s on 16 vCPUs (Intel Xeon)."]}